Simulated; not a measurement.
{"formula": "Ti3TaFe8", "space_group": "R3m", "property": "magnetic moments under pressure", "method": {"name": "r²SCAN, from cells of slightly less and more volume with the shape and atoms relaxed, at 0 K", "program": "dft", "known_error": "In our tests of r²SCAN on three strongly magnetic metals, the net moment's fall with pressure was within 12% of the measured one in two of them, but three times too small in YFe₂, and in 29 crystals whose d ln m/d ln V was 1 or more, another meta-GGA found no magnetic order in half, and typically differed by a factor of two in the rest."}, "notes": ["The values leave out spin–orbit coupling.", "The remaining notes are on the crystal's structure and ground state.", "r²SCAN puts the magnetic metals Cr, Fe and Co too low in energy beside many of their compounds, so one that has been made can seem unstable, most of all where that element is among its competing phases.", "r²SCAN can give a metal moments that are too large, or that the real one lacks, and can choose the wrong order."], "structure": {"cell": {"a": 4.829, "c": 23.66}, "sites": [["Ti", "3a", 0, 0, 0], ["Ti", "3a", 0, 0, 0.1246], ["Ti", "3a", 0, 0, 0.4984], ["Ta", "3a", 0, 0, 0.6239], ["Fe", "3a", 0, 0, 0.3118], ["Fe", "3a", 0, 0, 0.8117], ["Fe", "9b", 0.1667, 0.8333, 0.395], ["Fe", "9b", 0.1664, 0.8336, 0.8951]], "relaxed_in": "r²SCAN", "starting_structure": "a guess, made by putting other elements into another crystal's structure, and relaxing or resizing it with learned potentials"}, "values": {"log_moment_slope_with_log_volume": 1.3, "hydrostatic_bulk_modulus_GPa": 159}, "ground_state": {"method": "r²SCAN", "program": "dft", "energy_above_hull_meV_per_atom": 2, "magnetic_order": "ferrimagnetic"}, "notes_on_the_results": {"notes": ["With 2% less and more volume (steps of 0.02 in ln V), and the shape and atoms relaxed, in the same magnetic order, the pressure changes by +3.30 and −3.05 GPa, which is a bulk modulus of 159 GPa. Each 1% of volume changes a by 0.33% and c by 0.33%.", "The integral of the spin density's size, which is 2.11 μB per atom, changes by −2.65% when squeezed and by +2.55% when stretched, so d ln m/d ln V is 1.30. The net moment changes by −0.214 and +0.180 μB per formula unit."]}, "run_times": {"this_property": ["r²SCAN relaxation in a fixed cell, 5 runs (12 atoms, 500 k-points, spin-polarised): from 28 s (2 steps) to 57 s (3 steps) on 16 vCPUs (AMD EPYC), summing to 3.1 min."]}}